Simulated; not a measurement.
{"formula": "RbSrAsS4", "space_group": "P2_1/m", "property": "spin–orbit splittings at the band edges", "method": {"name": "r²SCAN with spin–orbit coupling", "program": "dft", "known_error": "In our tests on 11 semiconductors with no atom heavier than tellurium, r²SCAN's split-off energies were typically 5% under the measured ones (in Carrier and Wei, arXiv:cond-mat/0403409), while its gaps are usually too narrow, and its spin splittings have had only one test against measurement (Sakano et al., arXiv:1205.3005)."}, "notes": ["The bands, and so the gap, were made self-consistent with spin–orbit coupling, with no atom moved.", "The crystal has an inversion, which with time reversal keeps every level twofold, so no band's spins are split.", "Coordinates of k are in the reciprocal axes of the conventional cell.", "The remaining notes are on the crystal's structure and ground state.", "The gap in r²SCAN+rVV10 is typically 20 to 30% too narrow, by our tests."], "values": {"r²SCAN_gap_without_the_coupling_eV": 2.34, "r²SCAN_gap_with_the_coupling_eV": 2.34, "valence_top_at": "zone-boundary point k = (0.5, 0, 0)", "conduction_bottom_at": "zone-boundary point k = (0.5, 0, 0)", "valence_spin_splitting_meV": 0, "valence_spin_splitting_coefficient_α_eV_Å": 0, "conduction_spin_splitting_meV": 0, "conduction_spin_splitting_coefficient_α_eV_Å": 0}, "structure": {"cell": {"a": 6.756, "b": 6.772, "c": 8.945, "beta": 107.81}, "sites": [["Rb", "2e", 0.2202, 0.25, 0.4311], ["Sr", "2e", 0.2661, 0.25, 0.9497], ["As", "2e", 0.7027, 0.25, 0.8099], ["S", "2e", 0.8827, 0.25, 0.0574], ["S", "2e", 0.8982, 0.25, 0.6589], ["S", "4f", 0.5025, 0.0035, 0.2331]], "relaxed_in": "r²SCAN+rVV10", "starting_structure": "a calculated one from the Alexandria database"}, "ground_state": {"method": "r²SCAN+rVV10", "program": "dft", "energy_above_hull_meV_per_atom": 0, "magnetic_order": "none"}, "notes_on_the_results": {"notes": ["Without the coupling, neither edge is a threefold level that lies clear of the other bands, so no split-off energy is given."]}, "run_times": {"this_property": ["r²SCAN single point, 2 runs (14 atoms): 13 s (24 k-points) and 22 s (96 k-points) on 4 vCPUs (AMD EPYC).", "r²SCAN single point with band energies (14 atoms, 24 k-points, bands at 85 k-points): 10 s on 16 vCPUs (Intel Xeon).", "r²SCAN single point with band energies (14 atoms, 24 k-points, bands at 33 k-points): 21 s on 4 vCPUs (AMD EPYC).", "r²SCAN+SOC single point with band energies (14 atoms, 24 k-points, with a search for the band edges over many further k-points): 15 s on 16 vCPUs (AMD EPYC).", "Together these used 10 vCPU-minutes."]}}